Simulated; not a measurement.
{"formula": "Sr2LaMoO6", "space_group": "P2_1/c", "property": "relaxed structure and formation energy", "method": {"name": "r²SCAN+U (U = 2.7 eV on Mo)", "program": "dft", "known_error": "On oxides and halides with a U in our tests, it missed measured formation enthalpies by 0.03 eV per atom and volumes by 1% on average. Its competing phases and elements may have used any of our builds. Put on one zero, their energies agreed within 0.13 meV per atom in nine of ten, but about one magnetic run in fifty ended in another state."}, "notes": ["A learned potential took the relaxation's first steps, and DFT finished it. No distortion of lower symmetry was looked for, except any that an order of spins or orbitals brings, so the crystal may be unstable against one.", "The hull is built from a list of measured and predicted phases of these elements, in the same method. Most of those were relaxed by a learned potential and then loosely by DFT, which in a few left the potential's cell as it was.", "The energies of the metals with a U, and of O₂, F₂ and Cl₂, each have a shift that is fitted to measured formation enthalpies.", "A label such as O1 counts that element's sites, in the structure's order.", "The formation energy is relative to fcc Sr (ferromagnetic in r²SCAN, unlike the real metal; the moments lower that metal by about 8 meV per Sr atom), double hcp La, Mo's fitted energy and O₂'s fitted energy.", "Our list of phases has no other structure of this formula, so none was compared.", "Its gap is called direct or indirect in the zone of the magnetic cell, which is twice as large as the crystal's primitive cell and folds its bands.", "The gap in r²SCAN+U may be too narrow, but a U on Mo or W can also open a gap in a crystal that is really a metal.", "r²SCAN+U can choose the wrong magnetic order, or give one to a crystal that really has none.", "A U can give moments to a compound with one d electron that really has none, as it does the metal SrVO₃, and VO₂, whose ions really pair."], "caution": "Some of these results are doubtful; see the notes after them.", "structure": {"cell": {"a": 5.903, "b": 6.074, "c": 10.156, "beta": 125.03}, "sites": [["Sr", "4e", 0.2688, 0.0461, 0.749], ["La", "2a", 0, 0, 0], ["Mo", "2d", 0.5, 0, 0.5], ["O", "4e", 0.1809, 0.0362, 0.2827], ["O", "4e", 0.281, 0.6928, 0.0503], ["O", "4e", 0.3756, 0.2311, 0.0623]], "relaxed_in": "r²SCAN+U (U = 2.7 eV on Mo)", "before_relaxation": {"source": "a calculated one from the Alexandria database", "space_group": "P2_1/c", "cell": {"a": 5.921, "b": 6.077, "c": 10.375, "beta": 124.78}, "sites": [["Sr", "4e", 0.2547, 0.0458, 0.7453], ["La", "2a", 0, 0, 0], ["Mo", "2d", 0.5, 0, 0.5], ["O", "4e", 0.1751, 0.0407, 0.2697], ["O", "4e", 0.2646, 0.6835, 0.0466], ["O", "4e", 0.3854, 0.2323, 0.0549]]}}, "values": {"formation_energy_eV_per_atom": -2.981, "energy_above_hull_meV_per_atom": 47, "band_gap_eV": 1.21, "gap_is_direct": false, "least_direct_gap_eV": 1.28, "density_g_per_cm3": 5.64, "volume_Å3_per_atom": 14.91, "magnetic_order": "antiferromagnetic", "kind_of_order_is_decided_in_this_method": true, "net_moment_μB_per_formula_unit": 0.0, "dimensions_of_bonding": 3, "is_polar": false, "nearest_neighbours_Å": {"Mo–O": 1.92, "La–O": 2.35, "Sr–O": 2.51}, "neighbours": {"Sr": "8 O at 2.51 to 3.08 Å [1 more O at 3.48 Å]", "La": "6 O (2 at 2.35, 2 at 2.38 and 2 at 2.43 Å) [LaO₆ octahedron, angles 86 to 94°]", "Mo": "6 O (2 at 1.92, 2 at 2.02 and 2 at 2.04 Å) [MoO₆ octahedron]", "O1": "1 Mo at 1.92 Å, 1 La at 2.43 Å and 2 Sr at 2.53 and 2.65 Å", "O2": "1 Mo at 2.02 Å, 1 La at 2.35 Å and 3 Sr (1 at 2.52, 1 at 2.74 and 1 at 3.04 Å)", "O3": "1 Mo at 2.04 Å, 1 La at 2.38 Å and 3 Sr (1 at 2.51, 1 at 2.68 and 1 at 3.08 Å)"}, "shortest_distances_of_other_pairs_Å": {"Sr–La": 3.45, "Sr–Mo": 3.46}, "lowest_mixture_of_other_formulas": [{"formula": "Sr3MoO6", "space_group": "P1", "share_of_atoms": 0.417, "formation_energy_eV_per_atom": -2.848, "structure_is_by_analogy": true}, {"formula": "Sr4Mo3O10", "space_group": "Pbca", "share_of_atoms": 0.283, "formation_energy_eV_per_atom": -2.695, "structure_is_by_analogy": true}, {"formula": "La2O3", "space_group": "P-3m1", "share_of_atoms": 0.25, "formation_energy_eV_per_atom": -3.771, "structure_is_from": "the Materials Project"}, {"formula": "SrMoO4", "space_group": "I4_1/a", "share_of_atoms": 0.05, "formation_energy_eV_per_atom": -2.678, "structure_is_from": "the Materials Project"}], "energy_above_that_mixture_meV_per_atom": 47}, "notes_on_the_results": {"notes": ["Through its 8 O, Sr shares faces with 1 La and 1 Mo, edges with 4 Sr, 2 La and 2 Mo, and corners with 6 Sr, 1 La and 1 Mo. Through its 6 O, La shares faces with 2 Sr, edges with 4 Sr, and corners with 2 Sr and 6 Mo. Through its 6 O, Mo shares faces with 2 Sr, edges with 4 Sr, and corners with 2 Sr and 6 La.", "The relaxed crystal is itself among the listed phases, one built by analogy with a form of Sr₂GdMoO₆.", "Occupations of the d shells' natural orbitals, out of 1 for each spin, with U = 2.7 eV on Mo: Mo, majority 0.97, 0.41, 0.38, 0.32 × 2 and minority 0.39, 0.38, 0.28 × 2, 0.22.", "The electrons with a U may settle in several states, and this is the lowest that a search found in this cell."]}, "run_times": {"relaxation_and_ground_state": ["The learned potential PET-MAD, first guess at the structure, which DFT may not use (20 atoms): 15 s on 4 vCPUs (AMD EPYC).", "r²SCAN+U single point, 6 runs (20 atoms): from 11 s (36 k-points, light settings) to 30 s (36 k-points, spin-polarised) on 4 vCPUs (AMD EPYC), summing to 2.4 min.", "r²SCAN+U single point, 12 runs (spin-polarised): from 12 s (20 atoms, 36 k-points, light settings) to 66 s (40 atoms, 75 k-points) on 16 vCPUs (AMD EPYC), summing to 4.4 min.", "r²SCAN+U search for the lowest filling of the orbitals, 2 runs (spin-polarised, light settings): 50 s (40 atoms, 4 k-points) and 3.6 min (20 atoms, 8 k-points) on 4 vCPUs (AMD EPYC).", "r²SCAN+U relaxation (20 atoms, 36 k-points, spin-polarised, 14 steps): 49 s on 16 vCPUs (AMD EPYC).", "r²SCAN+U single point with band energies, 3 runs (40 atoms, 75 k-points, spin-polarised): from 52 s (bands at 17 k-points) to 2.1 min (bands at 81 k-points) on 16 vCPUs (AMD EPYC), summing to 4.3 min.", "Together these used 3.0 vCPU-hours."]}}